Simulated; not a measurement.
{"film": "amorphous In–Zn oxide (In:Zn = 1:1)", "defect": "two H in an oxygen vacancy", "method": "Plane-wave PAW DFT in VASP 6.6.1, with the potentials In_d, Ga_d_GW, Zn, O and H, at 450 eV, in a periodic amorphous cell of about 72 metal atoms, made self-consistent at the one k-point (¼, ¼, ¼). Each run begins with a rough one in PBEsol, which in a charged cell gives a BRMIX warning, as it starts from neutral atoms. Every run is a single point at a structure that r²SCAN relaxed in our DFT code, in a cell that a learned potential had quenched. A defect's structure is a minimum from a search about one site. It needn't be the lowest there, nor its charge the stable one. The cell has one defect for about 100 O, and a uniform background cancels any charge. Its O are matched to the perfect film's by the least movement, which also names any vacant site, and a distance from the defect is from the nearest of that site and its H. r²SCAN and LAK are meta-GGAs, and HSE06 is a screened hybrid. A quadrupole coupling, as NMR sees it, is C_Q = eQV_zz/h, where V_zz is the largest principal value in size of the electric field gradient at the nucleus, with the atoms at rest and no spin. η is that tensor's asymmetry, from 0 to 1, and near 1 the sign of C_Q means little. Q is 2.85783 for ²H, −25.58 for ¹⁷O, 772 for ¹¹⁵In, 107 for ⁷¹Ga and 122 for ⁶⁷Zn, in mb (Pyykkö, Mol. Phys. 116, 1328, 2018), the last good to 8%. The cores are frozen, so their polarisation is left out. The atoms described are any H, any hydroxyl's O, the nearest metal to any H on metal and, where electrons are trapped, the nearby metal or pair of metals whose spheres gain most s electrons in r²SCAN. Beside an H, those must also match the metals that hold the electrons in our DFT code. If that leaves no O or no metal, the most changed one is added, which is that within 4 Å whose 1s level the defect moves most, up or down. In, Ga and Zn count as bonded to O within 2.65, 2.35 and 2.5 Å, and to H within 2.45, 2.2 and 2.25, and H to O within 1.3.", "film's_making": "The film is modelled by 7 cubic, periodic and stoichiometric cells of 162 atoms, with no surface and no hydrogen of their own. A learned potential cooled each from a melt, at 10 K/ps from 1,900 to 700 K, at no pressure. 5 more of this film's cells were dropped for beginning to crystallise. r²SCAN relaxed the cells to zero pressure, though a cube keeps a shear stress of about 1 GPa, and aged them: it put a vacancy (neutral, and +2) or a proton at each O, or a hydride beside each metal atom, relaxed, undid that and relaxed again, and kept any form that was over 0.04 eV lower with no O–O or metal–metal bond. A wider search can still find lower ones. A sputtered or ALD film isn't made so, and its structure may differ.", "known_errors": "Against PySCF's r²SCAN with all electrons in 11 small molecules, the gradients at In, Ga and Zn were on average 10 to 12% too small with the usual potentials, and 2 to 4% with semicore ones, which free the next s and p shells. With either they were about 4% too small at O, and 3% too large at H. In four cells of amorphous InGaZnO₄, semicore potentials raised In's by 10%, Ga's by 9% and Zn's by 4%. No value here is corrected for that. In five defects' cells with the usual potentials, a cutoff of 600 eV or four k-points moved an element's in r²SCAN by under 1% on average. No larger cell was tried, and no second code has repeated a film.", "lab_check": "Against seven measured couplings of Zn, Ga and O in crystalline oxides and hydroxides, r²SCAN's median miss was 20%, which misses our bar of 15%, LAK's 20% and HSE06's 18%. r²SCAN's were 20 to 26% too small at three Ga, 43% at the one Zn, and up to 17% too large at three O. With semicore potentials, which we tried afterwards, its median miss was 18%. We found none at In or H, or in a film.", "series": "Quadrupole couplings: pairs of H in oxygen vacancies in amorphous In–Zn oxide (In:Zn = 1:1)", "cell": {"name": "cell 2, site 135", "atoms_with_no_defect": "In36 Zn36 O90", "side_Å": 12.77, "film's_density_g/cm³": 6.32}, "charge": "0", "hydrogen_is": "two H on metals", "metals_about_the_vacant_site_in_the_perfect_film": "In4", "atoms_within_4_Å_of_the_defect_or_described_below,_by_their_numbers_in_this_cell,_xyz_in_Å": "the vacant site: -0.89 -0.07 1.07; H 161: 0.00 0.00 0.00; H 162: -1.15 0.12 1.93; In 6: 1.10 0.52 1.33; In 5: -1.23 -1.54 2.64; In 34: -1.14 -1.00 -1.01; In 4: -1.99 1.84 0.82; O 74: -2.89 1.66 2.63; O 77: -2.04 -2.22 0.57; O 130: 2.33 0.92 -0.36; O 137: 0.68 -2.05 -1.41; Zn 47: 0.78 2.21 -1.08; O 149: -2.25 0.80 -1.00; Zn 38: 1.85 -0.39 -1.77; O 81: 0.27 0.66 -2.50; O 139: 0.02 2.50 0.80; O 80: 1.05 -1.67 1.85; O 117: -0.54 -0.87 4.59; Zn 57: 1.11 -2.81 0.31; O 132: 1.60 0.83 3.24; O 152: -3.29 -1.54 3.53; In 27: -4.23 0.31 3.40; Zn 48: -1.29 0.51 5.71; O 154: -4.91 -0.26 1.46; In 35: -2.42 2.90 4.23; O 153: -1.92 -2.06 -2.68; In 0: -4.21 -2.14 0.91; In 24: -1.49 1.75 -3.17; O 84: -0.57 2.32 5.14; O 112: -1.16 -3.50 3.49; O 140: -0.83 3.40 -1.89", "nuclei": [{"nucleus": "²H of atom 161", "is": "an H on metal", "neighbours_(and_how_many_O_each_metal_has)": "In at 1.80 Å (4 O), In at 1.82 Å (5 O); nearest O at 2.53 and 2.58 Å; H at 2.25 Å", "C_Q_MHz": {"r²SCAN": 0.091, "LAK": 0.094, "HSE06": 0.094}, "η": {"r²SCAN": 0.01, "LAK": 0.01, "HSE06": 0.01}}, {"nucleus": "²H of atom 162", "is": "an H on metal", "neighbours_(and_how_many_O_each_metal_has)": "In at 1.81 Å (5 O), In at 2.22 Å (4 O), In at 2.36 Å (4 O); nearest O at 2.42 and 2.84 Å; H at 2.25 Å", "C_Q_MHz": {"r²SCAN": 0.055, "LAK": 0.058, "HSE06": 0.057}, "η": {"r²SCAN": 0.26, "LAK": 0.26, "HSE06": 0.27}}, {"nucleus": "¹⁷O of atom 139", "is": "the most changed O within 4 Å", "neighbours_(and_how_many_O_each_metal_has)": "Zn at 2.05 Å (5 O), In at 2.11 Å (4 O), In at 2.28 Å (6 O), In at 2.32 Å (4 O)", "from_the_defect_Å": 2.62, "in_the_perfect_film": "Zn at 2.00 Å (5 O), In at 2.12 Å (5 O), In at 2.23 Å (6 O), In at 2.35 Å (5 O)", "moved_from_there_Å": 0.08, "in_the_perfect_film_in_r²SCAN": {"C_Q_MHz": 1.92, "η": 0.67}, "C_Q_MHz": {"r²SCAN": 2.32, "LAK": 2.16, "HSE06": 2.53}, "η": {"r²SCAN": 0.25, "LAK": 0.24, "HSE06": 0.25}}, {"nucleus": "¹¹⁵In of atom 6", "is": "the nearest metal to an H on metal", "neighbours": "O at 2.00, 2.13, 2.25 and 2.32 Å; H at 1.80 and 2.36 Å; nearest metal Zn at 2.96 Å", "from_the_defect_Å": 1.8, "in_the_perfect_film": "O at 2.01, 2.07, 2.10, 2.24 and 2.35 Å; nearest metal Zn at 2.99 Å", "moved_from_there_Å": 0.05, "in_the_perfect_film_in_r²SCAN": {"C_Q_MHz": 232, "η": 0.92}, "C_Q_MHz": {"r²SCAN": -396, "LAK": -393, "HSE06": -413}, "η": {"r²SCAN": 0.37, "LAK": 0.37, "HSE06": 0.38}}, {"nucleus": "¹¹⁵In of atom 5", "is": "the nearest metal to an H on metal", "neighbours": "O at 2.14, 2.17, 2.25, 2.32 and 2.41 Å; H at 1.81 Å; nearest metal Zn at 3.06 Å", "from_the_defect_Å": 1.81, "in_the_perfect_film": "O at 2.14, 2.14, 2.16, 2.24, 2.32 and 2.44 Å; nearest metal Zn at 3.04 Å", "moved_from_there_Å": 0.09, "in_the_perfect_film_in_r²SCAN": {"C_Q_MHz": -187, "η": 0.95}, "C_Q_MHz": {"r²SCAN": -305, "LAK": -303, "HSE06": -317}, "η": {"r²SCAN": 0.46, "LAK": 0.47, "HSE06": 0.46}}], "other_atoms_within_4_Å": {"columns": "the atom (and its neighbours), its distance from the defect in Å, C_Q in MHz in the perfect film in r²SCAN, the same here in r²SCAN, LAK and HSE06, and η here in r²SCAN", "rows": ["In 34 (5 O and 1 H, was 5 O) 1.82 182 225 225 232 0.35", "In 4 (4 O and 1 H, was 5 O) 2.22 176 -167 -166 -176 0.59", "O 74 (In3) 2.42 4.73 5.60 5.18 5.89 0.64", "O 77 (In4) 2.49 -0.75 -1.37 -1.23 -1.51 0.56", "O 130 (InZn3) 2.53 -4.27 2.90 2.69 -3.03 0.95", "O 137 (InZn3) 2.58 -1.10 -1.14 1.09 -1.20 0.87", "Zn 47 (5 O) 2.58 12.0 -8.6 -8.9 -9.0 0.88", "O 149 (In3Zn) 2.59 2.38 -2.99 -2.82 -3.16 0.92", "Zn 38 (4 O) 2.59 19.3 23.2 23.6 23.5 0.63", "O 81 (In3Zn2, was In2Zn2) 2.60 3.00 -2.93 -2.78 -3.04 0.73", "O 80 (In2Zn2) 2.63 -1.22 -1.68 -1.55 -1.79 0.42", "O 117 (In2Zn2) 2.90 -4.07 3.64 3.45 3.79 0.91", "Zn 57 (4 O) 3.04 21.3 23.9 24.5 24.4 0.41", "O 132 (In3Zn) 3.13 -3.93 -3.83 -3.57 -4.08 0.65", "O 152 (In2Zn) 3.14 3.33 3.58 3.33 3.78 0.86", "In 27 (5 O) 3.41 -202 -187 -185 -201 0.64", "Zn 48 (4 O) 3.79 -15.9 16.9 17.2 17.4 0.31", "O 154 (In3) 3.80 4.32 4.35 4.00 4.64 0.57", "In 35 (6 O) 3.82 127 135 132 143 0.69", "O 153 (In2Zn2) 3.89 1.77 1.83 1.80 1.93 0.22", "In 0 (5 O) 3.91 244 208 205 218 0.27", "In 24 (6 O) 3.91 172 201 198 211 0.55", "O 84 (In3Zn) 3.93 1.27 1.57 1.54 1.64 0.12", "O 112 (InZn3) 3.94 0.88 1.07 1.00 1.17 0.12", "O 140 (In2Zn2) 3.98 2.74 2.76 2.64 2.89 0.72"]}, "run_times": ["r²SCAN ground state, with core levels and field gradients, in VASP, 2 runs (162 to 163 atoms): 839 to 1,083 s each on 16 vCPUs (AMD EPYC).", "LAK ground state, with core levels and field gradients, in VASP (163 atoms): 1,027 s on 16 vCPUs (AMD EPYC).", "HSE06 ground state, with core levels and field gradients, in VASP (163 atoms): 3,637 s on 16 vCPUs (AMD EPYC)."]}